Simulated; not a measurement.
{"formula": "WO2F2", "space_group": "Pmc2_1", "property": "lattice thermal conductivity", "of": {"temperature_K": 300}, "method": {"name": "harmonic phonons by finite displacements in r²SCAN+rVV10", "program": "Our DFT code for the forces and phonopy 4.13 for the interpolation, with our own scripts for the force constants and sums", "known_error": "In our tests of r²SCAN, 11 of 136 crystals with a measured structure had an imaginary mode, and in 7 crystals whose lowest mode was at 20i to 73i cm⁻¹, VASP's lay within 9 cm⁻¹ of it."}, "notes": ["Wavevectors q are in the reciprocal axes of the conventional cell.", "The values leave out spin–orbit coupling.", "The remaining notes are on the crystal's structure and ground state.", "The gap in r²SCAN+rVV10 is typically 20 to 30% too narrow, by our tests."], "caution": "Some of these results are doubtful; see the notes after them.", "structure": {"cell": {"a": 6.459, "b": 3.878, "c": 7.67}, "sites": [["W", "2a", 0, 0.0539, 0], ["O", "2a", 0, 0.0052, 0.2284], ["O", "2a", 0, 0.496, 0.481], ["F", "4c", 0.2798, 0.0186, 0.4654]], "relaxed_in": "r²SCAN+rVV10", "starting_structure": "a calculated one from the Materials Project"}, "values": {"conductivity_W_per_m_K": null}, "ground_state": {"method": "r²SCAN+rVV10", "program": "our DFT code", "energy_above_hull_meV_per_atom": 60, "magnetic_order": "none"}, "notes_on_the_results": {"notes": ["No conductivity was calculated, since the Boltzmann equation needs every phonon to be real.", "There are imaginary modes at 6 of the 8 wavevectors that were calculated. The lowest calculated mode is 47i cm⁻¹ at q = (1/2, 1/2, 0). It has 93% of its kinetic energy on O. O moves furthest. So the crystal would distort at 0 K, unless zero-point motion prevents it. Heat can make such a structure stable, which harmonic phonons can't show.", "The remaining notes are on the crystal's structure and ground state.", "The crystal lies 60 meV per atom above another structure of this formula, one from the Materials Project in space group Cmcm."]}, "run_times": {"this_property": ["Our DFT code, r²SCAN+rVV10 single point, 19 runs (10 atoms, 96 k-points): 22 to 40 s each on 4 vCPUs (AMD EPYC), summing to 10 min.", "Our DFT code, r²SCAN+rVV10 single point, 63 runs (20 atoms, 48 k-points): 9 to 25 s each on 16 vCPUs (AMD EPYC), summing to 16 min.", "Our DFT code, r²SCAN DFPT permittivity and Born charges with their ground state (10 atoms, 54 k-points, further k-points of its own for the field's response): 4 s on one H100 GPU.", "phonopy, phonon spectrum and thermal properties from given force constants (10 atoms): 2 s on 4 vCPUs (AMD EPYC).", "phonopy, phonon density of states from given force constants (10 atoms): 2 s on 4 vCPUs (AMD EPYC).", "Together these used 4.8 vCPU-hours and 4 s of an H100."]}}